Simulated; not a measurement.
{"formula": "Cs3TaSe4", "space_group": "Pnma", "property": "orbital make-up of the electronic states", "method": {"name": "r²SCAN+rVV10, with Löwdin's projections of the states", "program": "our DFT code", "known_error": "In our tests on 61 crystals, our DFT code and VASP agreed within 0.05 eV on a centre and 1 point on a share nine times in ten, but another choice of orbitals often changes a share by 10 to 60% of itself, and typically moves a centre by 0.1 eV, or by 0.3 for an early metal's d and 0.7 for a metal's p."}, "notes": ["Our DFT code projects the states on free atoms' orbitals, made orthogonal by Löwdin's method, and our own script averages over energy, so counts and shares are approximate.", "A shell's centre is the mean energy of the middle 80% of its filled states, over all its element's atoms, and its marks are the means around their 10% and 90% points. Its count includes its share of the bonds, so a formally empty shell has one too.", "Energies are from the valence-band top, and states are counted down to −17 eV. A shell may have gaps between its marks, so its centre is a mean and needn't be a level. Weight in a distant band can pull a mark far out, and the centre too.", "The shares of the highest filled and the lowest empty state are means over any states that are degenerate with them. Those within 0.3 eV can differ, since a flatter band nearby can outweigh that state.", "The rest of the states lies in shells that aren't named, such as most elements' outer s, or in no orbital, as between the atoms. Most metals' empty p shells aren't projected on, so their neighbours' counts and shares take in part of that weight.", "The empty d shell of Cs isn't projected on, so the other atoms' shares take in part of that weight.", "These states are calculated without spin–orbit coupling, which would split Cs 5p, Se 4p and Ta 5d.", "The remaining notes are on the crystal's structure and ground state.", "The gap in r²SCAN+rVV10 is typically 20 to 30% too narrow, by our tests."], "structure": {"cell": {"a": 10.24, "b": 11.835, "c": 10.239}, "sites": [["Cs", "4c", 0.1452, 0.25, 0.093], ["Cs", "8d", 0.0461, 0.5397, 0.2931], ["Ta", "4c", 0.2203, 0.25, 0.5201], ["Se", "4c", 0.0033, 0.25, 0.4305], ["Se", "4c", 0.2059, 0.25, 0.7531], ["Se", "8d", 0.1675, 0.5825, 0.9527]], "relaxed_in": "r²SCAN+rVV10", "starting_structure": "a calculated one from the Open Quantum Materials Database"}, "values": {"filled_shells": {"Cs 5p": {"electrons_per_atom": 6.0, "centre_eV": -7.68, "lower_mark_eV": -8.1, "upper_mark_eV": -7.4}, "Ta 5d": {"electrons_per_atom": 3.7, "centre_eV": null, "lower_mark_eV": null, "upper_mark_eV": -1.5}, "Se 4p": {"electrons_per_atom": 4.8, "centre_eV": -1.23, "lower_mark_eV": -2.4, "upper_mark_eV": -0.2}}, "shares_within_0.3_eV_of_the_valence_band_top_percent": {"Se 4p": 96, "the rest": 3}, "shares_within_0.3_eV_of_the_conduction_band_bottom_percent": {"Ta 5d": 60, "Se 4p": 23, "the rest": 17}, "shares_of_the_highest_filled_state_percent": {"Se 4p": 98, "Ta 5d": 1, "the rest": 2}, "shares_of_the_lowest_empty_state_percent": {"Ta 5d": 62, "Se 4p": 18, "the rest": 20}}, "ground_state": {"method": "r²SCAN+rVV10", "program": "our DFT code", "energy_above_hull_meV_per_atom": 0, "magnetic_order": "none"}, "notes_on_the_results": {"notes": ["Part of Ta 5d lies far down, among the s bands, which pull its lower mark down to −7.0 eV, and can pull its centre too, which comes out at −1.91 eV, so neither is given as a value.", "The highest energy at which Cs 5p holds most of the states is −7.39 eV, and the next band begins 4.45 eV above that."]}, "run_times": {"this_property": ["Our DFT code, r²SCAN+rVV10 single point with density of states (32 atoms, 3×3×3 k-mesh, 180-point k-mesh for the density of states): 3.2 min on 16 vCPUs (AMD EPYC)."]}}